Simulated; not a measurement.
{"formula": "Zr3Ni2RhZn3", "space_group": "P-62m", "property": "electric field gradients and quadrupole couplings", "method": {"name": "r²SCAN", "program": "our DFT code", "known_error": "In our tests on 74 crystals, 83 quadrupole couplings of various elements lay typically 10% from the measured ones, and within 25% four times in five, though small ones can be far off."}, "notes": ["The gradients are for atoms at rest. Vzz is the tensor's principal value of largest size. A coupling is the size of eQVzz/h, for the isotope's tabulated quadrupole moment Q (Stone, IAEA, INDC(NDS)-0833, 2021).", "The gradient at Ni is less sure than the known error says. In our repeats of gradients over 0.3 × 10²¹ V/m² that passed our other checks, our DFT code's and VASP's sizes differed by over a quarter at 17 of 48 sites of Ni and 12 of 44 of Ir, against 4% of all others."], "caution": "Some of these results are doubtful; see the notes after them.", "values": {"sites": {"Zr": {"Vzz_1e21_V_per_m2": -2.34, "asymmetry": 0.15, "isotope": "91Zr", "quadrupole_coupling_size_MHz": 9.95, "highest_NQR_line_MHz": 2.97}, "Ni": {"Vzz_1e21_V_per_m2": 6.66, "asymmetry": 0.0, "isotope": "61Ni", "quadrupole_coupling_size_MHz": 26.1, "highest_NQR_line_MHz": 13.0}, "Rh": {"Vzz_1e21_V_per_m2": 5.45, "asymmetry": 0.0}, "Zn": {"Vzz_1e21_V_per_m2": 2.97, "asymmetry": 0.01, "Vzz_axis": "along c", "isotope": "67Zn", "quadrupole_coupling_size_MHz": 8.75, "highest_NQR_line_MHz": 2.63}}}, "structure": {"cell": {"a": 7.054, "c": 3.301}, "sites": [["Zr", "3f", 0.3941, 0, 0], ["Ni", "2d", "1/3", "2/3", 0.5], ["Rh", "1a", 0, 0, 0], ["Zn", "3g", 0.7192, 0, 0.5]], "relaxed_in": "r²SCAN", "starting_structure": "a calculated one from the Open Quantum Materials Database"}, "ground_state": {"method": "r²SCAN", "program": "our DFT code", "energy_above_hull_meV_per_atom": 36, "magnetic_order": "none"}, "notes_on_the_results": {"notes": ["At Zr, Ni and Rh, a coarser mesh of k-points may change the gradient by up to a quarter, or by 0.04 × 10²¹ V/m² where it is small."]}, "run_times": {"this_property": ["Our DFT code, r²SCAN single point with electric field gradients (9 atoms, 3,600 k-points): 22 s on 16 vCPUs (AMD EPYC).", "Our DFT code, r²SCAN single point with electric field gradients (9 atoms, 1,539 k-points): 45 s on 4 vCPUs (AMD EPYC).", "Together these used 8.9 vCPU-minutes."]}}